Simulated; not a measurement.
{"formula": "TbSb", "space_group": "Fm-3m", "property": "relaxed structure and formation energy", "method": {"name": "r²SCAN+rVV10", "program": "our DFT code", "known_error": "On compounds with a large volume per atom in our tests, it missed measured formation enthalpies by 0.06 eV per atom and volumes by 1.7% on average. Its competing phases and elements may have used one too. Put on one zero, their energies agreed within 0.13 meV per atom in nine of ten, but about one magnetic run in fifty ended in another state."}, "notes": ["A learned potential took the relaxation's first steps, and DFT finished it. No distortion of lower symmetry was looked for, except any that an order of spins or orbitals brings, so the crystal may be unstable against one.", "The values with spin–orbit coupling rest on a further run, with no atom moved. All the others leave it out. The coupling's change in the states at the Fermi level is from a coarse mesh of k-points, which in our tests left it up to 0.06 per eV per atom off.", "The hull is built from a list of measured and predicted phases of these elements, in the same method. Most of those were relaxed by a learned potential and then loosely by DFT, which in a few left the potential's cell as it was.", "The states at the Fermi level are averaged over about 0.1 eV.", "Our list of phases has no other structure of this formula, so none was compared.", "Tb is calculated as trivalent, with its 4f electrons held in the core, so their moment and levels are left out. Its PAW file is pslibrary's, regenerated with an added f projector that was set by agreement with VASP.", "Its values with spin–orbit coupling are our DFT code's without it, plus the changes that VASP finds in r²SCAN, since our DFT code can't add it with our PAW files that hold 4f electrons in the core."], "values": {"formation_energy_eV_per_atom": -1.405, "energy_above_hull_meV_per_atom": 0, "band_gap_eV": 0.0, "states_at_fermi_level_per_eV_per_atom": 0.12, "unenhanced_sommerfeld_coefficient_mJ_per_K2_per_mol_of_atoms": 0.27, "density_g_per_cm3": 7.88, "volume_Å3_per_atom": 29.57, "magnetic_order_without_4f_moments": "none", "formation_energy_with_spin_orbit_eV_per_atom": -1.402, "band_gap_with_spin_orbit_eV": 0.0, "states_at_fermi_level_with_spin_orbit_per_eV_per_atom": 0.12, "dimensions_of_bonding": 3, "is_polar": false, "nearest_neighbours_Å": {"Tb–Sb": 3.09}, "neighbours": {"Tb": "6 Sb at 3.09 Å [octahedron]", "Sb": "6 Tb at 3.09 Å [octahedron]"}, "lowest_mixture_of_other_formulas": [{"formula": "Tb4Sb3", "space_group": "I-43d", "share_of_atoms": 0.7, "formation_energy_eV_per_atom": -1.214, "structure_is_from": "the Materials Project"}, {"formula": "TbSb2", "space_group": "Cmce", "share_of_atoms": 0.3, "formation_energy_eV_per_atom": -0.908, "structure_is_from": "the Materials Project"}], "energy_above_that_mixture_meV_per_atom": -282}, "measured": ["Measured at an unlisted temperature: a = 6.170 Å (Child et al., Physical Review 131, 922, 1963; COD 1537716). The relaxed volume is 0.7% larger.", "The measured magnetic order is antiferromagnetic, with ferromagnetic (111) planes stacked antiparallel, by neutron diffraction, at low temperature (Wilkinson et al., Journal of the Physical Society of Japan, 1962). The calculation holds the 4f electrons of Tb in the core, and so leaves out their moments.", "The measured ordered moment of its Tb atoms is 8.2 μB, at a low temperature, by neutron diffraction (Wilkinson et al., Journal of the Physical Society of Japan, 1962). The calculation holds the 4f electrons of Tb in the core, and so leaves out their moments.", "The measured Néel temperature is 14 K, by neutron diffraction (Wilkinson et al., Journal of the Physical Society of Japan, 1962). The calculation holds the 4f electrons of Tb in the core, and so leaves out their moments.", "A real order can be non-collinear, or repeat over a longer distance than any of the few arrangements that are calculated.", "An ordered moment that is measured by neutrons includes the orbital part, and in an antiferromagnet is lowered by zero-point fluctuations of the spins, while a calculated one is the spin within a sphere.", "Measured: volume 29.52 Å³/atom (diffraction).", "Measured: volume 29.36 Å³/atom (diffraction)."], "structure": {"cell": {"a": 6.185}, "sites": [["Tb", "4a", 0, 0, 0], ["Sb", "4b", 0.5, 0.5, 0.5]], "relaxed_in": "r²SCAN+rVV10", "before_relaxation": {"source": "a measured one from the Crystallography Open Database", "space_group": "Fm-3m", "cell": {"a": 6.17}, "sites": [["Tb", "4a", 0, 0, 0], ["Sb", "4b", 0.5, 0.5, 0.5]]}}, "notes_on_the_results": {"notes": ["The formation energy is relative to hcp Tb (with weak ferromagnetic 5d moments in r²SCAN+rVV10; another order or stacking of that metal may lie slightly lower) and rhombohedral Sb.", "The relaxed crystal is itself among the listed phases, one from the Materials Project, and the Materials Project or the COD lists a sample in its space group.", "Formation energies here have false steps from one lanthanide to the next. The energy above the hull mostly cancels these steps. These calculations overstate the lanthanides' contraction. In our r²SCAN tests against measured cells, insulators' volumes were typically 2% too large with Pr or Nd and 1 to 2% too small with Dy to Tm, against 0.5% too large with Y, La or Lu.", "No lower state came from starting with parallel spins.", "Its electrons could fill whole bands, but these overlap the next by at least 1.07 eV.", "In r²SCAN+rVV10 the crystal came out without moments, but a metal with much Tb can have a lower state with weak 5d moments, as the element has. Its formation energy, and any height above the hull, would then be slightly too high."]}, "run_times": {"relaxation_and_ground_state": ["Our DFT code, r²SCAN+rVV10 single point, 4 runs (2 atoms): from 4 s (1,024 k-points, light settings) to 5 s (1,024 k-points, spin-polarised, light settings) on 4 vCPUs (AMD EPYC), summing to 19 s.", "Our DFT code, r²SCAN+rVV10 relaxation, 2 runs (2 atoms): 7 s (12×12×12 k-mesh, 4 steps) and 7 s (15×15×15 k-mesh, 3 steps) on 4 vCPUs (AMD EPYC).", "Our DFT code, r²SCAN+rVV10 single point with band energies (2 atoms, 9×9×9 k-mesh, bands at 132 k-points): 5 s on 4 vCPUs (AMD EPYC)."]}}